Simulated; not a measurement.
{"formula": "VRhAs", "space_group": "P-62m", "property": "magnetic ground state among collinear orders", "method": {"name": "r²SCAN", "program": "dft", "known_error": "On metals of V to Ni other than oxides and halides in our tests, it told rightly whether a magnet has a net moment or is an antiferromagnet in 82 of 96, made strong magnets' net moments 14% too large on average, and gave moments to 13 of 22 that have no magnetic order. Its competing phases and elements may have used any of our builds. Put on one zero, their energies agreed within 0.13 meV per atom in nine of ten, but about one magnetic run in fifty ended in another state."}, "notes": ["The moments are spins alone, and a site's is that within a sphere whose radius is about 0.4 of its atom's shortest bond.", "Plain r²SCAN's moments in the antiferromagnetic metals that we tested were about right where the measured ones are large, but 1 to 2 μB too high where those are about 2 μB or less. Plain r²SCAN also gives moments, small or large, to many metals that have no magnetic order.", "r²SCAN's large moments on V made several metals' volumes over 5% too large in our tests."], "caution": "Some of these results are doubtful; see the notes after them.", "values": {"magnetic_order": "antiferromagnetic", "kind_of_order_is_decided_in_this_method": true, "net_moment_μB_per_formula_unit": 0.0, "site_moments_μB": {"V": [2.0, -2.0, 1.94, -1.94]}, "list_of_orders": [{"order": "the ground state's order (spins opposed in 2/3 of the V–V pairs at 3.28 Å, all at 3.83 Å, none at 4.55 Å and 2/3 at 6.31 Å)", "energy_meV_per_magnetic_atom": -114}, {"order": "spins opposed in 2/3 of the V–V pairs at 3.28 Å, all at 3.83 Å, 2/3 at 4.55 Å and 2/3 at 6.31 Å", "energy_meV_per_magnetic_atom": -97}, {"order": "spins opposed in 2/3 of the V–V pairs at 3.28 Å, none at 3.83 Å, none at 4.55 Å and 2/3 at 6.31 Å", "energy_meV_per_magnetic_atom": -96}, {"order": "spins opposed in 2/3 of the V–V pairs at 3.28 Å, none at 3.83 Å, 2/3 at 4.55 Å and 2/3 at 6.31 Å", "energy_meV_per_magnetic_atom": -94}, {"order": "parallel spins", "energy_meV_per_magnetic_atom": 0}]}, "structure": {"cell": {"a": 6.342, "c": 3.802}, "sites": [["V", "3f", 0.412, 0, 0], ["Rh", "3g", 0.7443, 0, 0.5], ["As", "1a", 0, 0, 0], ["As", "2d", "1/3", "2/3", 0.5]], "relaxed_in": "r²SCAN", "starting_structure": "a calculated one from the Open Quantum Materials Database"}, "ground_state": {"method": "r²SCAN", "program": "dft", "energy_above_hull_meV_per_atom": 32}, "notes_on_the_results": {"notes": ["By their coarse meshes of k-points, the list's energies can be several meV off.", "The crystal lies 32 meV per atom above another structure of this formula, one from the Materials Project in space group Pnma.", "Spins are opposed in 2/3 of the V–V pairs at 3.32 Å and in all at 3.80 Å.", "This is the lowest state found from ten collinear starts. The list's distances and energies, per V, are from rougher runs with fewer k-points, on the structure relaxed from parallel spins. With the two compared states relaxed and with the full k-points, this state lies 124 meV per V below parallel spins. The list leaves out further states, from −92 up.", "By our own fit to the orders' energies, the V–V pairs at 3.28 Å favour opposed spins, yet this order has 1/3 of them parallel. So a non-collinear order, which this search leaves out, is likely to be lower.", "In its magnetic order, a distortion strains the crystal by up to 0.2% and shifts atoms by up to 0.03 Å, which is averaged out in the structure that is given.", "The ground state's bands, in r²SCAN, touch or overlap only slightly, and that functional can close a real gap."]}}